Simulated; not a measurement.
{"formula": "CaGa2Se2S2", "space_group": "Cccm", "property": "Seebeck coefficient against doping and temperature", "of": {"carriers": "electrons"}, "method": {"name": "Boltzmann equation at a constant relaxation time, on HSE06's bands with spin–orbit coupling, as our own script fitted them to its levels and r²SCAN's", "program": "The DFT code and BoltzTraP2 26.3.1", "known_error": "In our only tests with gaps over 1 eV in r²SCAN, on three oxides and TiCoSb, whose gaps reach 2.2 eV, it fell short of all 14 measured coefficients, typically by a third. Our checks add no k-points between the lines that a note describes, so a value can occasionally be off by several times what they show, above all where many bands cross near an edge, as in a supercell."}, "notes": ["Each mass is that of one parabolic band with as many electrons and the same conductivity or Seebeck coefficient.", "The values without an axis are for grains of all orientations side by side.", "While one sign of carrier conducts, the coefficient depends on how the relaxation time changes with energy, and not on its length. The second set of values has scattering in proportion to the density of states, which in doped crystals missed measurements by more, nearly always falling short, and sometimes had the wrong sign.", "Doping only moves the Fermi level in the static crystal's bands, which is crude at 10²¹ per cm³. Phonon drag and polarons are left out, and whether the crystal can be so doped or so heated isn't calculated.", "The remaining notes are on the crystal's structure and ground state.", "The gap in r²SCAN is typically 20 to 30% too narrow, by our tests."], "values": {"net_doping_per_cm3": [1e+18, 1e+19, 1e+20, 1e+21], "seebeck_coefficient_microvolt_per_K": {"300 K": [-430, -249, -126, -37], "600 K": [-579, -384, -208, -71], "900 K": [-651, -454, -264, -102]}, "seebeck_coefficient_with_scattering_by_density_of_states_microvolt_per_K": {"300 K": [-332, -146, -40, 14], "600 K": [-453, -260, -98, -10], "900 K": [-535, -339, -157, -37]}, "seebeck_coefficient_by_axis_microvolt_per_K": {"a": {"300 K": [-448, -269, -142, -34], "600 K": [-599, -403, -222, -66], "900 K": [-660, -462, -269, -96]}, "b": {"300 K": [-412, -228, -97, -64], "600 K": [-551, -356, -188, -105], "900 K": [-646, -450, -267, -138]}, "c": {"300 K": [-423, -242, -120, -24], "600 K": [-567, -372, -197, -53], "900 K": [-634, -437, -247, -80]}}, "conductivity_over_relaxation_time_1e18_per_ohm_m_s": {"300 K": [0.064, 0.63, 5.8, 35], "600 K": [0.053, 0.53, 4.9, 31], "900 K": [0.042, 0.42, 3.9, 28]}, "conductivity_over_relaxation_time_by_axis_1e18_per_ohm_m_s": {"a": {"300 K": [0.082, 0.83, 9.0, 64], "600 K": [0.081, 0.81, 8.0, 55], "900 K": [0.069, 0.68, 6.6, 48]}, "b": {"300 K": [0.06, 0.58, 4.3, 19], "600 K": [0.04, 0.39, 3.3, 19], "900 K": [0.029, 0.29, 2.6, 19]}, "c": {"300 K": [0.049, 0.48, 4.2, 22], "600 K": [0.038, 0.37, 3.4, 19], "900 K": [0.028, 0.28, 2.6, 16]}}, "fermi_level_above_the_conduction_band_bottom_eV": {"300 K": [-0.05, 0.01, 0.11, 0.29], "600 K": [-0.19, -0.07, 0.07, 0.27], "900 K": [-0.36, -0.18, 0.0, 0.25]}, "conductivity_mass_in_electron_masses": {"300 K": [0.44, 0.45, 0.48, 0.81], "600 K": [0.53, 0.54, 0.58, 0.91], "900 K": [0.67, 0.68, 0.71, 1.0]}, "seebeck_mass_in_electron_masses": {"300 K": [0.61, 0.68, 1.0, 1.2], "600 K": [0.97, 0.99, 1.1, 1.2], "900 K": [1.1, 1.1, 1.2, 1.2]}, "highest_power_factor_over_relaxation_time_1e10_W_per_m_K2_s": {"300 K": 9.7, "600 K": 24, "900 K": 36}, "doping_at_that_power_factor_per_cm3": {"300 K": 2e+20, "600 K": 3e+20, "900 K": 4e+20}, "seebeck_coefficient_at_that_power_factor_microvolt_per_K": {"300 K": -98, "600 K": -146, "900 K": -165}, "with_a_coefficient_of_at_least_100_microvolt_per_K": {"highest_power_factor_over_relaxation_time_1e10_W_per_m_K2_s": {"300 K": 9.7}, "doping_at_that_power_factor_per_cm3": {"300 K": 2e+20}, "seebeck_coefficient_at_that_power_factor_microvolt_per_K": {"300 K": -101}}, "gap_of_these_bands_eV": 3.13}, "structure": {"cell": {"a": 6.151, "b": 10.513, "c": 10.366}, "sites": [["Ca", "4a", 0, 0, 0.25], ["Ga", "8l", 0.0088, 0.2627, 0], ["Se", "8l", 0.2326, 0.9226, 0], ["S", "8k", 0.25, 0.25, 0.168]], "relaxed_in": "r²SCAN", "starting_structure": "a calculated one, made by putting other elements into a structure from the Materials Project or the Crystallography Open Database and relaxing it with the learned potential PET-OMat"}, "ground_state": {"method": "r²SCAN", "program": "dft", "energy_above_hull_meV_per_atom": 27, "magnetic_order": "none"}, "notes_on_the_results": {"notes": ["The bands are r²SCAN's, corrected by a fit to HSE06's own levels at 37 k-points. Near the edges the fit misses a point that is left out of it by about 8 meV, on average.", "The bands have a gap of 3.13 eV, against a gap of 2.50 eV in r²SCAN with spin–orbit coupling.", "Within 0.3 eV of their bottom, the conduction bands have minima at the zone-boundary point k = (0, 1, 0) (one valley) and at a point near k = (0.54, 0.01, 0) (2 valleys, 0.08 eV higher). Here k is in the reciprocal axes of the conventional cell. Valleys with a barrier of under 15 meV between them count as one. Where two bands cross, the interpolation can make the crossing look like a valley.", "The sums count the calculated bands' states within 1.2 eV of the band edges, with BoltzTraP2's limit on the Fermi function's argument (fd._FD_XMAX) set to 60. For the second set, our script finds the mean squared velocity at each energy in bins of 0.005 meV, on up to eight randomly shifted k-meshes.", "BoltzTraP2 interpolated the bands from 456 k-points that symmetry leaves distinct, and misses further points near the edges by about 1 meV. The crystal's lattice planes lie up to 10.4 Å apart, so each k-point near a band edge was put on a line of 12 across the zone, at right angles to those planes. As a check, the sums were repeated with lines of half as many, and with a Fourier series that is smoother from one line to the next, each time with other random shifts. That changes the given tables of Seebeck coefficients and conductivities by 5% or less, with a coefficient's size taken as at least 86 μV/K and at most 500.", "The highest power factor is sought among the dopings of 10¹⁷ to 10²¹ per cm³ that give the coefficient the carriers' own sign, and leave the Fermi level within 0.5 eV of the gap. At 300 K its coefficient is under 100 μV/K in size, so the carriers' own conduction of heat would leave a poor thermoelectric."]}, "run_times": {"this_property": ["r²SCAN+SOC single point with band energies, 7 runs (14 atoms, 32 k-points): from 10 s (bands at 4 k-points) to 53 s (bands at 59 k-points) on 16 vCPUs, summing to 4.2 min.", "Gaussian-process model of a hybrid's correction to the bands, 3 runs: 1 s each on 4 vCPUs (AMD EPYC), summing to 3 s.", "HSE06+SOC single point with band energies, 3 runs (14 atoms, 16 k-points, light settings): from 1.8 min (bands at 9 k-points) to 2.2 min (bands at 12 k-points) on 32 vCPUs (Intel Xeon), summing to 5.9 min.", "r²SCAN+SOC single point with band energies, 3 runs (14 atoms, 32 k-points, bands at 79 k-points): 61 to 64 s each on 16 vCPUs (Intel Xeon), summing to 3.1 min.", "BoltzTraP2, band interpolation and Boltzmann transport, 3 runs (14 atoms, 11 bands): from 11 s (359 irreducible k-points) to 14 s (456 irreducible k-points) on 4 vCPUs (Intel Xeon), summing to 37 s.", "BoltzTraP2, band interpolation and search for valleys (14 atoms, 11 bands, 225 irreducible k-points): 2 s on 4 vCPUs (Intel Xeon).", "Together these used 5.1 vCPU-hours."]}}